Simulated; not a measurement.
{"formula": "La2Ni4AsP3", "space_group": "P-4m2", "property": "optical response and colour of a metal", "method": {"name": "r²SCAN", "program": "dft", "known_error": "In our tests on 21 metals, its reflectance near 633 nm missed the measured one by 4 percentage points in the median, but by 19 to 28 in copper, TiN and AuAl₂, and in an earlier test by 38 in VN."}, "notes": ["The spectrum is that of independent particles, without local fields or spin–orbit coupling. The free electrons' damping isn't calculated, but taken as 0.1 eV. The transitions between bands are smeared by 0.1 eV, and their lifetimes, which would smooth peaks and dips, are left out.", "A reflectance is a flat surface's at normal incidence, and the colour is that of its mirror reflection in daylight. They and ε are means over polarisations. The film is free-standing and has that mean ε, and the sunlight is AM1.5G. The sphere is far smaller than the wavelength, and a value for a range is a mean over photon energy.", "r²SCAN misplaces the f levels of La, so the transitions from or to them are unreliable.", "The lowest plasmon is taken as the first energy at which ε₁ rises through zero with an ε₂ under 2, or under 5 if that zero is sharp. The strongest peak of energy loss can lie far higher. Over 8 eV ε₁ often grazes zero, so the plasmon can be many eV wide, and another zero could have counted. Its energy hasn't been tested against measurement."], "structure": {"cell": {"a": 4.131, "c": 9.255}, "sites": [["La", "2g", 0, 0.5, 0.2457], ["Ni", "1a", 0, 0, 0], ["Ni", "1b", 0.5, 0.5, 0], ["Ni", "2g", 0, 0.5, 0.618], ["As", "1c", 0.5, 0.5, 0.5], ["P", "1d", 0, 0, 0.5], ["P", "2g", 0, 0.5, 0.8746]], "relaxed_in": "r²SCAN", "starting_structure": "a calculated one from the Alexandria database"}, "values": {"unscreened_plasma_energy_of_free_electrons_eV": 3.69, "least_unscreened_plasma_energy_over_polarisations_eV": 2.77, "polarisation_of_plasmon_and_onset": "across c", "lowest_plasmon_eV": 16.34, "interband_onset_eV": null, "reflectance_percent": {"450 nm": 45, "550 nm": 44, "633 nm": 46, "650 nm": 47}, "permittivity_at_633_nm": {"ε1": 2.3, "ε2": 15}, "interband_ε2": {"0.5 eV": 59, "0.75 eV": 44, "1 eV": 24, "1.25 eV": 19, "1.5 eV": 14, "2 eV": 14, "3 eV": 11, "5 eV": 9.7}, "colour_CIELAB": {"L*": 73, "a*": 0, "b*": 0, "C*": 1}, "sunlight_absorbed_by_an_opaque_piece_percent": 48, "daylight_through_a_10_nm_film_percent": 31, "width_of_hyperbolic_range_eV": 0.0, "absorption_of_a_small_sphere_in_water_um2_per_um3": {"400 to 700 nm": 16, "700 to 1350 nm": 7.6}, "mean_interband_ε2_from_800_to_2500_nm": 31}, "ground_state": {"method": "r²SCAN", "program": "dft", "energy_above_hull_meV_per_atom": 63, "magnetic_order": "none"}, "notes_on_the_results": {"notes": ["The free electrons' plasma energy is 3.69 eV (4.1 across c and 2.8 along c). The plasmon is given for light polarised across c, where the crystal conducts best. That polarisation's ε₁ first rises through zero at 1.44 eV, but with an ε₂ of 16 that is too damped to count as a plasmon. The lowest zero that is sharp, or has little loss, is the plasmon at 16.34 eV.", "Up to 8 eV, the mean ε₂ of the transitions between bands has local peaks of 13 at 4.6 eV and 10 at 6.4 eV. For light polarised across c, the ε₂ of the transitions between bands is already over 1 at 0.3 eV, the lowest energy that is looked at, so no onset is given. A clear window, in which it stays under 1 just above the plasmon, is looked for only where the plasmon lies under 5 eV.", "At 633 nm, by axis, ε is 0.48 + 16i across c and 5.9 + 11i along c. Depending on the polarisation, it reflects 50% across c and 38% along c, a contrast of 12 points.", "The absorption of a small sphere of it in water has no strong, clear peak between 0.5 and 5 eV, but rises to 53 μm² per μm³ by 5 eV. The sphere's plasmon needs ε₁ near −3.5 and a small ε₂.", "From 5.12 eV to 5.76 eV, ε₁ is negative for one polarisation and positive for another, and that is the widest of several such stretches. But to count as hyperbolic it has to be larger in size than ε₂ in both, and no such range is 0.05 eV wide. Within that stretch it comes nearest at 5.34 eV, where ε is −1.1 + 8.1i across c and 0.92 + 6.6i along c."]}, "run_times": {"this_property": ["r²SCAN single point with independent-particle optics (10 atoms, 384 k-points, 192-point k-mesh for the optics, 155 bands, k·p interpolation between the k-points): 2.1 min on 4 vCPUs (AMD EPYC)."]}}